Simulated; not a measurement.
{"material": "amorphous SiO₂/largely crystalline HfO₂ with an oxide layer of 75% In and 25% Ca", "family": "dipole layers between amorphous silica and largely crystalline hafnia", "design": {"dopant": "Ca", "codopant": "In", "share": 75}, "added_cations_1e14_per_cm2": {"Ca": 1.81, "In": 5.44}, "method": "Learned potentials made this structure. NEP89 quenched the two films, and PET-MAD relaxed them, and then, with every mass set to 25 u, melted the middle of the stack at 5000 K, held it at 3200 K for 4.5 ps, cooled it to 1400 K in 9 ps and then to 100 K, and relaxed it. r²SCAN at 500 eV (PAW, Γ point, dipole correction) then relaxed it for up to 12 steps, towards 0.12 eV/Å. Atoms tagged 0 stayed where the potentials put them, and those tagged 2 moved as one body. The undoped stacks' and crystalline oxides' values were calculated beforehand in the DFT code, with the same PAW files. A threshold shift is the vacuum step of a blank, which is the same stack with a layer of HfO₂, less this stack's.", "check_against_measurements": "This method missed its check: for six elements, differences between mean shifts were 0.32 V off, where 0.25 was allowed and predicting no change gives 0.44. That supports a large change's direction, and not its size. The other quantities are unchecked. No measured shift was compared for Ca. No measured shift was compared for In.", "limits": "There is no silicon channel, gate metal or fixed charge, and the layer was put at the interface by hand. The potentials have no explicit long-range electrostatics. PET-MAD's energies favour large dipoles more than r²SCAN's do, so it probably exaggerates differences between layers. The slab's free faces can set its gap. The melt's height is fixed by an assumed volume for each oxide, which the added thickness mostly repeats.", "note": "This is one small glass. Its step scatters from glass to glass by 0.6 to 1.2 V, depending on the layer, so only the mean of many is a prediction. A state's shares are as the DFT code divides it among the atoms, and another division would give other shares.", "zero_of_the_shifts": "The blank only adds HfO₂ to HfO₂, which should shift nothing, yet its vacuum step lies 0.26 ± 0.05 V from that of the stack with no layer, for an unknown cause. So the zero of these shifts is unsure by about that much, and those from the blank were mostly more negative than the measured ones.", "threshold_shift_of_all_cells_V": {"mean": -0.485, "standard_error": 0.079, "cells": 127, "mean_from_the_stack_with_no_layer": -0.219}, "r2SCAN": {"vacuum_step_hafnia_less_silica_eV": -1.26, "slab_gap_eV": 3.004, "highest_filled_state_shares": {"O": 0.95, "Si": 0.04, "Hf": 0.0, "In": 0.0, "Ca": 0.01}, "lowest_empty_state_shares": {"O": 0.54, "Si": 0.02, "Hf": 0.08, "In": 0.36, "Ca": 0.0}, "threshold_shift_V": -0.366, "largest_force_left_eV_per_angstrom": 0.104, "dopants": {"Ca": {"effective_coordination_number": 5.17, "oxygen_bond_angstrom": 2.32, "share_of_its_oxygens_on_Si": 0.58, "share_of_its_oxygens_on_Hf": 0.5}, "In": {"effective_coordination_number": 4.94, "oxygen_bond_angstrom": 2.136, "share_of_its_oxygens_on_Si": 0.35, "share_of_its_oxygens_on_Hf": 0.73}}, "Si_O_Si_bridges": 40, "oxygens_on_one_Si": 16, "O_O_bonds": 0}, "structure_from_the_learned_potentials": {"cell_angstrom": [10.5, 10.5, 29.0], "elements": "O Si O O O O O O O O O O O Si Si Si O O Si Si O O O O Si Si O Si Si O Si O Si O O O O Si O Si Si O O O Si O O O O O Si O O O O O O O Si O Si O Si O O Si Si Si Si O O O O Hf O O O Hf O O O Hf O O Hf O O Hf Hf O O Hf O O O O Hf O O O O Hf Hf O Hf O Hf Hf O Hf O O O Hf O O Hf O O Hf O O O Hf Hf O Hf O O O O Hf Hf O O Hf O O O O O Hf O O O In In O Ca O O O O O In Ca O In O In In O O", "tags": "1001100011101111001100100000111001101100011111010110100111100001110011001211212221112211222111111221212222212112122211212211211122122112211122211111111111111111111", "positions_angstrom": [[6.914, 8.935, 11.956], [8.002, 7.991, 6.263], [7.133, 3.147, 7.634], [8.073, 6.39, 9.538], [0.599, 1.559, 15.734], [8.863, 3.274, 5.726], [6.727, 7.056, 5.876], [1.797, 2.548, 8.713], [8.629, 7.286, 12.656], [3.926, 5.546, 10.926], [1.567, 6.142, 11.309], [3.029, 1.208, 6.799], [9.187, 10.161, 12.246], [5.75, 9.996, 12.146], [7.501, 3.236, 14.193], [5.587, 9.253, 15.114], [7.755, 9.486, 5.601], [6.931, 1.698, 5.377], [5.155, 4.92, 11.715], [0.845, 8.326, 14.781], [6.109, 5.636, 8.009], [7.339, 0.576, 7.737], [10.453, 3.837, 10.23], [2.779, 5.827, 8.614], [5.842, 5.8, 6.422], [6.678, 1.872, 8.504], [9.803, 2.257, 8.182], [6.895, 0.259, 6.179], [4.372, 8.786, 9.663], [0.297, 4.583, 13.056], [1.451, 5.714, 12.928], [10.271, 7.116, 8.394], [10.006, 3.238, 6.863], [1.284, 9.986, 11.883], [5.145, 3.292, 11.608], [5.298, 10.439, 6.181], [5.444, 5.433, 13.215], [6.519, 2.43, 11.545], [10.113, 4.796, 7.309], [2.876, 5.554, 7.015], [8.895, 7.682, 9.052], [7.057, 2.182, 10.039], [7.629, 3.186, 12.485], [4.617, 9.741, 11.005], [8.548, 8.721, 11.877], [8.302, 2.014, 14.855], [8.03, 8.326, 7.847], [6.389, 5.36, 10.746], [1.516, 6.285, 6.43], [0.133, 1.712, 13.028], [0.055, 0.544, 11.895], [4.183, 9.732, 8.346], [6.262, 0.992, 12.168], [0.881, 2.665, 6.214], [4.234, 6.1, 6.291], [9.09, 8.586, 10.339], [1.02, 7.105, 13.681], [3.059, 7.926, 10.029], [2.737, 6.332, 10.176], [3.01, 3.944, 6.821], [10.464, 6.344, 6.97], [6.355, 4.455, 5.607], [4.367, 0.51, 7.384], [5.937, 3.13, 14.588], [0.037, 1.186, 10.404], [6.449, 6.306, 9.428], [2.219, 2.569, 7.133], [7.271, 3.165, 6.021], [0.294, 2.504, 9.475], [5.624, 7.717, 9.541], [9.401, 7.14, 5.964], [5.075, 1.674, 8.287], [7.467, 7.321, 20.059], [9.207, 10.107, 23.195], [3.991, 7.379, 20.014], [9.455, 9.876, 17.35], [5.707, 8.643, 21.802], [9.0, 6.076, 19.509], [2.207, 0.866, 21.615], [2.208, 3.391, 21.803], [7.458, 0.9, 23.571], [4.368, 4.311, 14.904], [1.93, 4.428, 18.441], [9.16, 7.519, 18.179], [7.456, 7.525, 22.092], [3.956, 6.151, 23.563], [7.204, 4.966, 19.242], [5.677, 0.943, 19.486], [2.208, 10.108, 23.196], [3.958, 8.959, 23.623], [9.205, 0.86, 21.612], [5.719, 6.34, 19.467], [4.13, 10.182, 19.282], [9.419, 4.68, 18.014], [5.66, 2.382, 18.008], [4.78, 4.892, 16.696], [7.634, 8.608, 17.338], [3.958, 0.901, 23.567], [2.208, 8.641, 21.804], [5.564, 7.689, 14.807], [5.708, 6.117, 21.61], [2.432, 6.004, 19.508], [3.957, 2.276, 22.096], [9.207, 3.386, 21.807], [5.708, 4.86, 23.192], [7.454, 3.71, 23.622], [3.956, 7.527, 22.093], [2.168, 0.662, 19.449], [7.456, 8.959, 23.618], [9.433, 0.533, 15.613], [2.344, 1.94, 17.952], [0.459, 3.708, 23.622], [0.416, 4.142, 15.76], [5.708, 10.109, 23.195], [9.209, 8.638, 21.804], [0.455, 6.149, 23.572], [0.567, 8.43, 18.141], [2.774, 1.698, 13.83], [9.211, 6.11, 21.611], [9.203, 0.614, 19.341], [2.202, 6.115, 21.613], [3.958, 3.71, 23.621], [0.487, 6.942, 19.838], [1.203, 2.963, 14.199], [0.457, 7.521, 22.097], [0.484, 7.533, 16.178], [3.811, 3.49, 17.939], [0.305, 9.855, 19.645], [0.458, 8.957, 23.623], [7.457, 6.152, 23.563], [5.859, 7.711, 17.935], [2.207, 4.859, 23.195], [7.456, 2.273, 22.097], [3.129, 3.137, 15.905], [4.244, 4.93, 19.351], [0.458, 2.273, 22.096], [5.707, 3.393, 21.801], [8.116, 7.089, 15.924], [3.917, 2.098, 19.981], [0.382, 1.938, 19.821], [5.71, 0.867, 21.614], [9.208, 4.858, 23.195], [0.455, 0.898, 23.567], [7.277, 10.165, 18.829], [7.558, 1.986, 19.983], [0.488, 3.095, 17.622], [9.659, 5.72, 16.028], [4.991, 9.885, 13.61], [9.155, 4.914, 11.481], [4.551, 9.786, 16.227], [10.156, 9.442, 14.635], [7.101, 9.705, 15.633], [8.104, 4.727, 14.546], [2.67, 4.863, 13.67], [7.16, 6.63, 14.099], [2.754, 0.755, 16.049], [2.017, 9.849, 17.792], [3.923, 8.654, 17.89], [2.343, 7.308, 18.023], [7.606, 3.252, 18.221], [2.778, 10.298, 13.135], [9.117, 1.897, 17.671], [2.234, 9.176, 14.799]]}, "structure_after_r2SCAN": {"cell_angstrom": [10.5, 10.5, 29.0], "elements": "O Si O O O O O O O O O O O Si Si Si O O Si Si O O O O Si Si O Si Si O Si O Si O O O O Si O Si Si O O O Si O O O O O Si O O O O O O O Si O Si O Si O O Si Si Si Si O O O O Hf O O O Hf O O O Hf O O Hf O O Hf Hf O O Hf O O O O Hf O O O O Hf Hf O Hf O Hf Hf O Hf O O O Hf O O Hf O O Hf O O O Hf Hf O Hf O O O O Hf Hf O O Hf O O O O O Hf O O O In In O Ca O O O O O In Ca O In O In In O O", "tags": "1001100011101111001100100000111001101100011111010110100111100001110011001211212221112211222111111221212222212112122211212211211122122112211122211111111111111111111", "positions_angstrom": [[6.95, 8.904, 11.874], [8.002, 7.991, 6.263], [7.133, 3.147, 7.634], [8.074, 6.405, 9.55], [0.745, 1.496, 15.573], [8.863, 3.274, 5.726], [6.727, 7.056, 5.876], [1.797, 2.548, 8.713], [8.694, 7.265, 12.561], [3.95, 5.562, 10.914], [1.562, 6.077, 11.212], [3.029, 1.208, 6.799], [9.191, 10.164, 12.22], [5.816, 9.987, 12.099], [7.6, 3.205, 14.09], [5.72, 9.228, 15.005], [7.755, 9.486, 5.601], [6.931, 1.698, 5.377], [5.173, 4.895, 11.668], [0.987, 8.293, 14.604], [6.109, 5.636, 8.009], [7.339, 0.576, 7.737], [10.479, 3.812, 10.226], [2.779, 5.827, 8.614], [5.842, 5.8, 6.422], [6.678, 1.872, 8.504], [9.803, 2.257, 8.182], [6.895, 0.259, 6.179], [4.381, 8.782, 9.652], [0.356, 4.543, 12.986], [1.517, 5.654, 12.827], [10.271, 7.116, 8.394], [10.006, 3.238, 6.863], [1.274, 9.9, 11.764], [5.161, 3.268, 11.571], [5.298, 10.439, 6.181], [5.504, 5.409, 13.155], [6.546, 2.422, 11.507], [10.113, 4.796, 7.309], [2.876, 5.554, 7.015], [8.895, 7.682, 9.052], [7.09, 2.186, 10.011], [7.686, 3.176, 12.395], [4.622, 9.744, 10.999], [8.588, 8.716, 11.828], [8.424, 2.001, 14.741], [8.03, 8.326, 7.847], [6.402, 5.325, 10.7], [1.516, 6.285, 6.43], [0.213, 1.664, 12.928], [0.076, 0.492, 11.818], [4.183, 9.732, 8.346], [6.336, 0.973, 12.114], [0.881, 2.665, 6.214], [4.234, 6.1, 6.291], [9.129, 8.627, 10.294], [1.108, 7.066, 13.518], [3.072, 7.928, 10.029], [2.759, 6.329, 10.152], [3.01, 3.944, 6.821], [10.464, 6.344, 6.97], [6.355, 4.455, 5.607], [4.367, 0.51, 7.384], [6.045, 3.092, 14.498], [0.042, 1.14, 10.337], [6.456, 6.31, 9.418], [2.219, 2.569, 7.133], [7.271, 3.165, 6.021], [0.3, 2.483, 9.463], [5.636, 7.724, 9.535], [9.401, 7.14, 5.964], [5.075, 1.674, 8.287], [7.61, 7.168, 19.77], [9.374, 9.983, 22.908], [4.156, 7.258, 19.72], [9.615, 9.769, 17.169], [5.873, 8.52, 21.514], [9.15, 5.93, 19.245], [2.373, 0.742, 21.328], [2.374, 3.268, 21.516], [7.624, 0.776, 23.284], [4.484, 4.288, 14.816], [2.077, 4.27, 18.247], [9.329, 7.384, 17.946], [7.622, 7.401, 21.804], [4.122, 6.027, 23.276], [7.348, 4.822, 18.935], [5.845, 0.793, 19.209], [2.374, 9.985, 22.909], [4.125, 8.835, 23.336], [9.372, 0.737, 21.325], [5.868, 6.174, 19.17], [4.272, 10.052, 19.084], [9.567, 4.546, 17.773], [5.812, 2.212, 17.718], [4.933, 4.819, 16.605], [7.803, 8.49, 17.145], [4.124, 0.777, 23.279], [2.374, 8.518, 21.517], [5.647, 7.662, 14.708], [5.874, 5.994, 21.323], [2.583, 5.872, 19.246], [4.123, 2.152, 21.809], [9.373, 3.263, 21.52], [5.874, 4.736, 22.905], [7.62, 3.587, 23.334], [4.122, 7.403, 21.806], [2.322, 0.498, 19.191], [7.622, 8.835, 23.331], [9.56, 0.498, 15.464], [2.504, 1.79, 17.727], [0.625, 3.584, 23.334], [0.6, 4.083, 15.605], [5.874, 9.986, 22.908], [9.375, 8.514, 21.516], [0.621, 6.025, 23.284], [0.725, 8.299, 17.928], [2.895, 1.639, 13.612], [9.377, 5.986, 21.323], [9.362, 0.485, 19.097], [2.368, 5.991, 21.326], [4.124, 3.586, 23.334], [0.649, 6.818, 19.58], [1.343, 2.912, 14.052], [0.623, 7.398, 21.81], [0.628, 7.47, 15.976], [3.959, 3.322, 17.801], [0.49, 9.743, 19.428], [0.624, 8.834, 23.336], [7.623, 6.028, 23.276], [6.023, 7.59, 17.676], [2.373, 4.735, 22.907], [7.622, 2.15, 21.81], [3.267, 3.048, 15.726], [4.371, 4.777, 19.19], [0.624, 2.149, 21.808], [5.873, 3.269, 21.514], [8.281, 7.027, 15.722], [4.101, 2.002, 19.693], [0.522, 1.837, 19.532], [5.876, 0.743, 21.327], [9.374, 4.734, 22.908], [0.621, 0.774, 23.28], [7.432, 10.025, 18.63], [7.715, 1.877, 19.699], [0.636, 2.97, 17.426], [9.808, 5.634, 15.801], [5.084, 9.874, 13.555], [9.198, 4.906, 11.453], [4.741, 9.783, 16.15], [10.313, 9.414, 14.486], [7.262, 9.642, 15.461], [8.207, 4.695, 14.409], [2.759, 4.816, 13.538], [7.225, 6.593, 13.983], [2.916, 0.651, 15.819], [2.179, 9.705, 17.548], [4.08, 8.51, 17.687], [2.495, 7.156, 17.749], [7.729, 3.11, 17.896], [2.856, 10.256, 12.893], [9.252, 1.753, 17.417], [2.397, 9.11, 14.573]]}, "run_times": ["melt and quench of 2 cells with the learned potential PET-MAD, 64 runs (163 atoms): 2,152 to 5,158 s each on 4 vCPUs (AMD EPYC, Intel Xeon).", "r²SCAN relaxation, 127 runs (163 atoms): 127 to 1,056 s each on 16 vCPUs (AMD EPYC, Intel Xeon).", "HSE06 single point, 4 runs (163 atoms): 449 to 488 s each on 16 vCPUs (AMD EPYC)."]}